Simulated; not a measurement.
{"formula": "LaCuGa4", "space_group": "Cmcm", "property": "orbital make-up of the electronic states", "method": {"name": "r²SCAN, with Löwdin's projections of the states", "program": "our DFT code", "known_error": "In our tests on 61 crystals, our DFT code and VASP agreed within 0.05 eV on a centre and 1 point on a share nine times in ten, but another choice of orbitals often changes a share by 10 to 60% of itself, and typically moves a centre by 0.1 eV, or by 0.3 for an early metal's d and 0.7 for a metal's p."}, "notes": ["Our DFT code projects the states on free atoms' orbitals, made orthogonal by Löwdin's method, and our own script averages over energy, so counts and shares are approximate.", "A shell's centre is the mean energy of the middle 80% of its filled states, over all its element's atoms, and its marks are the means around their 10% and 90% points. Its count includes its share of the bonds, so a formally empty shell has one too.", "Energies are from the Fermi level, and states are counted down to −12 eV, or −17 for La 5d, Ga 4s and Ga 4p. A shell may have gaps between its marks, so its centre is a mean and needn't be a level. Weight in a distant band can pull a mark far out, and the centre too.", "Densities of states are of both spins, and are converged to about 5%, except beside narrow peaks and in dips. Those at the Fermi level are averaged over about 0.1 eV, so beside a steep edge they take in its tail.", "The rest of the states lies in shells that aren't named, such as most elements' outer s, or in no orbital, as between the atoms. Most metals' empty p shells aren't projected on, so their neighbours' counts and shares take in part of that weight.", "The d shell of La is wide enough to take in part of the neighbours' states, so its weight in the filled states and at the Fermi level can be too high.", "The f shell of La is empty in the free atom, so its count is mixed in from other states, and its weight in the filled states and at the Fermi level depends much on the projection."], "values": {"filled_shells": {"La 5d": {"electrons_per_atom": 2.4, "centre_eV": -2.77, "lower_mark_eV": -7.0, "upper_mark_eV": -0.5}, "La 4f": {"electrons_per_atom": 0.2, "centre_eV": -1.52, "lower_mark_eV": -4.8, "upper_mark_eV": -0.2}, "Cu 3d": {"electrons_per_atom": 9.6, "centre_eV": -3.92, "lower_mark_eV": -4.8, "upper_mark_eV": -3.0}, "Ga 4s": {"electrons_per_atom": 1.1, "centre_eV": -6.13, "lower_mark_eV": -9.4, "upper_mark_eV": -1.9}, "Ga 4p": {"electrons_per_atom": 2.0, "centre_eV": -3.33, "lower_mark_eV": -8.0, "upper_mark_eV": -0.8}}, "states_at_the_fermi_level_per_eV_per_atom": 0.33, "mean_states_per_eV_per_atom_in_ranges_from_the_fermi_level": {"−1.5 to 0 eV": 0.36, "−0.3 to 0 eV": 0.35, "0 to 0.3 eV": 0.34, "0 to 1.5 eV": 0.4}, "shares_at_the_fermi_level_percent": {"Ga 4p": 47, "La 5d": 22, "Ga 4s": 16, "La 4f": 6, "Cu 3d": 5, "the rest": 4}, "states_at_the_fermi_level_per_eV_per_atom_of_its_element": {"La 5d": 0.43, "La 4f": 0.12, "Cu 3d": 0.1, "Ga 4s": 0.08, "Ga 4p": 0.23}}, "structure": {"cell": {"a": 4.213, "b": 16.025, "c": 6.681}, "sites": [["La", "4c", 0, 0.3875, 0.25], ["Cu", "4c", 0, 0.7256, 0.25], ["Ga", "4a", 0, 0, 0], ["Ga", "4c", 0, 0.5757, 0.25], ["Ga", "8f", 0, 0.186, 0.055]], "relaxed_in": "r²SCAN", "starting_structure": "a calculated one from the Alexandria database"}, "ground_state": {"method": "r²SCAN", "program": "our DFT code", "energy_above_hull_meV_per_atom": 81, "magnetic_order": "none"}, "notes_on_the_results": {"notes": ["Within 1.5 eV of the Fermi level the density of states, per eV and atom and averaged over about 0.1 eV, is highest (0.56) at the lower end of that range. Within 1.5 eV of the Fermi level it is lowest (0.31) at +0.05 eV.", "The remaining notes are on the crystal's structure and ground state.", "The crystal's relaxation began in space group P2_1/m with 12 atoms in the primitive cell, and ended within 0.03 Å of the higher symmetry of space group Cmcm."]}, "run_times": {"this_property": ["Our DFT code, r²SCAN single point with density of states (12 atoms, 270 k-points, 1,280-point k-mesh for the density of states): 45 s on 16 vCPUs (AMD EPYC)."]}}